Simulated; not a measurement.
{"formula": "SeF", "space_group": "P1", "property": "relaxed structure and formation energy", "method": {"name": "r²SCAN+rVV10", "program": "dft", "known_error": "On crystals of molecules or chains in our tests, it missed measured formation enthalpies by 0.07 eV per atom and volumes by 3% on average; but in 131 F-rich crystals, r²SCAN+rVV10, mostly without a U, made every volume smaller than the measured one, by 6% on average. Its competing phases and elements may have used any of our builds. Put on one zero, their energies agreed within 0.13 meV per atom in nine of ten, but about one magnetic run in fifty ended in another state."}, "notes": ["The hull is built from a list of measured and predicted phases of these elements, in the same method. Most of those were relaxed by a learned potential and then loosely by DFT, which in a few left the potential's cell as it was.", "A label such as Se1 counts that element's sites, in the structure's order.", "The formation energy is relative to trigonal Se and F₂ molecules.", "The gap of a halide in r²SCAN+rVV10 is typically 25 to 35% too narrow, by our tests."], "values": {"formation_energy_eV_per_atom": -1.1, "energy_above_hull_meV_per_atom": 46, "cohesive_energy_eV_per_atom": 2.89, "band_gap_eV": 1.82, "gap_is_direct": false, "least_direct_gap_eV": 1.83, "density_g_per_cm3": 3.99, "volume_Å3_per_atom": 20.4, "magnetic_order": "none", "dimensions_of_bonding": 1, "is_polar": true, "nearest_neighbours_Å": {"Se–F": 1.71, "Se–Se": 2.32}, "neighbours": {"Se1": "4 F at 1.71 to 1.82 Å", "Se2, Se3 and Se4": "2 Se at 2.32 to 2.37 Å (102 to 104° apart)", "F1, F2, F3 and F4": "1 Se at 1.71 to 1.82 Å"}, "lowest_mixture_of_other_formulas": [{"formula": "SeF4", "space_group": "P2_12_12_1", "share_of_atoms": 0.625, "formation_energy_eV_per_atom": -1.834, "structure_is_from": "the Materials Project"}, {"formula": "Se", "share_of_atoms": 0.375}], "energy_above_that_mixture_meV_per_atom": 46}, "structure": {"cell": {"a": 4.924, "b": 4.747, "c": 7.148, "alpha": 95.66, "beta": 99.09, "gamma": 95.19}, "sites": [["Se", "1a", 0, 0, 0], ["Se", "1a", 0.0478, 0.2684, 0.4351], ["Se", "1a", 0.4354, 0.6127, 0.5397], ["Se", "1a", 0.7025, 0.5374, 0.3024], ["F", "1a", 0.0349, 0.8246, 0.7828], ["F", "1a", 0.1841, 0.3122, 0.974], ["F", "1a", 0.3315, 0.8822, 0.0906], ["F", "1a", 0.7098, 0.1467, 0.8719]], "relaxed_in": "r²SCAN+rVV10", "before_relaxation": {"source": "a calculated one from the Alexandria database", "space_group": "P1", "cell": {"a": 5.027, "b": 5.121, "c": 8.123, "alpha": 100.82, "beta": 102.83, "gamma": 90.1}, "sites": [["Se", "1a", 0, 0, 0], ["Se", "1a", 0.035, 0.258, 0.4015], ["Se", "1a", 0.4198, 0.5655, 0.5274], ["Se", "1a", 0.6751, 0.5425, 0.318], ["F", "1a", 0.0341, 0.833, 0.7951], ["F", "1a", 0.1666, 0.2961, 0.995], ["F", "1a", 0.3406, 0.8818, 0.0873], ["F", "1a", 0.6912, 0.1408, 0.8918]]}}, "notes_on_the_results": {"notes": ["DFT reaches this structure both by itself and after a learned potential has taken the relaxation's first steps. No distortion of lower symmetry was looked for, except any that an order of spins or orbitals brings, so the crystal may be unstable against one.", "The strongest bonds, judged by their lengths, form chains and separate SeF₄ groups, and the shortest contact between those is F–F at 2.75 Å. That joins two of one kind of part, and not parts of different kinds.", "Another structure of this formula, one from Alexandria in space group P1 too but with its atoms arranged differently, lies 13 meV per atom below the crystal. That structure has a formation energy of −1.113 eV per atom and 20.4 Å³ per atom, and is listed with 8 atoms in its primitive cell. On its own mesh of k-points, that structure's gap is 2.0 eV in r²SCAN+rVV10.", "No moments survive from a start with parallel spins.", "The band gap is indirect, from a point near k = (−0.41, 0.49, 0.03) to the zone-boundary point k = (0.5, −0.5, 0). At their nearest, the two edges' k-points lie 0.13 Å⁻¹ apart. The least direct gap lies at the zone-boundary point k = (0.5, −0.5, 0). Here k is in the reciprocal axes of the conventional cell."]}, "run_times": {"relaxation_and_ground_state": ["The learned potential PET-MAD, first guess at the structure, which DFT may not use (8 atoms): 14 s on 4 vCPUs (AMD EPYC).", "r²SCAN+rVV10 single point, 2 runs (8 atoms, 60 k-points, spin-polarised): 31 to 35 s each on 4 vCPUs (Intel Xeon).", "r²SCAN+rVV10 relaxation, 5 runs (8 atoms): from 8 s (64 k-points, 2 steps) to 31 s (60 k-points, 13 steps) on 16 vCPUs (Intel Xeon), summing to 84 s.", "r²SCAN+rVV10 single point with band energies (8 atoms, 64 k-points, bands at 225 k-points): 15 s on 16 vCPUs (Intel Xeon).", "r²SCAN+rVV10 single point with band energies, 3 runs (8 atoms, 64 k-points): from 20 s (bands at 15 k-points) to 34 s (bands at 60 k-points) on 4 vCPUs (Intel Xeon), summing to 76 s.", "Together these used 37 vCPU-minutes."]}}